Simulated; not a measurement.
{"formula": "C16H11OCl", "space_group": "P1", "property": "effective masses", "method": {"name": "r²SCAN+rVV10 without spin–orbit coupling or phonons, as the bare bands' conductivity masses, averaged over each edge's carriers at 300 K", "program": "The DFT code and BoltzTraP2 26.3.1"}, "notes": ["A carrier's mass is the harmonic mean over directions.", "The distance to the next band is the least at one k-point, among the states within 0.1 eV of the edge.", "A density-of-states mass gives the effective density of states at 300 K, and can lie under the conductivity mass where a band isn't parabolic.", "Values are capped at 50 mₑ. A heavier mass is only rough, and the interpolation's noise can make it far too light.", "Coordinates of k are in the reciprocal axes of the conventional cell.", "The remaining notes are on the crystal's structure and ground state.", "In a crystal of molecules, the gap in r²SCAN+rVV10 was typically 35 to 45% narrower than by G₀W₀ in our tests."], "values": {"electron_mass_mₑ": 9.3, "electron_masses_by_direction_mₑ": {"along a": 3.3, "at 2° from the normal to the ab plane": "over 50", "at 5° from the normal to the ac plane": "over 50"}, "electron_density_of_states_mass_mₑ": 8.7, "effective_density_of_conduction_states_at_300_K_per_cm3": 6.4e+20, "conduction_bottom_at": "zone-boundary point k = (0, 0, 0.5)", "distance_to_the_next_conduction_band_eV": 1.49, "hole_mass_mₑ": 3.8, "hole_masses_by_direction_mₑ": {"at 15° from a": 2.1, "at 17° from [110]": 5.3, "at 19° from the normal to the ab plane": 7.6}, "hole_density_of_states_mass_mₑ": 3.2, "effective_density_of_valence_states_at_300_K_per_cm3": 1.4e+20, "valence_top_at": "zone-boundary point k = (0, 0, 0.5)", "distance_to_the_next_valence_band_eV": 0.27}, "structure": {"cell": {"a": 3.795, "b": 6.417, "c": 12.065, "alpha": 92.06, "beta": 95.59, "gamma": 102.69}, "sites": [["C", "1a", 0, 0, 0], ["C", "1a", -0.0029, 0.9438, 0.474], ["C", "1a", 0.1086, 0.8451, 0.5677], ["C", "1a", 0.1151, 0.1641, 0.4646], ["C", "1a", 0.1417, 0.7421, 0.1727], ["C", "1a", 0.212, 0.0872, 0.0998], ["C", "1a", 0.2837, 0.9613, 0.1863], ["C", "1a", 0.3415, 0.9703, 0.6524], ["C", "1a", 0.3501, 0.2895, 0.5487], ["C", "1a", 0.4621, 0.1899, 0.6422], ["C", "1a", 0.4989, 0.9012, 0.7603], ["C", "1a", 0.7114, 0.2838, 0.7411], ["C", "1a", 0.7339, 0.1049, 0.8151], ["C", "1a", 0.858, 0.7776, 0.99], ["C", "1a", 0.9287, 0.6499, 0.0757], ["C", "1a", 0.9417, 0.1442, 0.914], ["H", "1a", 0.0133, 0.6748, 0.5758], ["H", "1a", 0.0173, 0.2362, 0.3913], ["H", "1a", 0.0866, 0.3105, 0.9316], ["H", "1a", 0.3211, 0.2585, 0.1098], ["H", "1a", 0.285, 0.827, 0.8106], ["H", "1a", 0.4479, 0.0313, 0.2626], ["H", "1a", 0.4438, 0.4608, 0.543], ["H", "1a", 0.6508, 0.7779, 0.745], ["H", "1a", 0.6964, 0.7013, 0.9147], ["H", "1a", 0.8216, 0.4786, 0.0671], ["H", "1a", 0.8128, 0.8485, 0.4075], ["O", "1a", 0.872, 0.4716, 0.7596], ["Cl", "1a", 0.2364, 0.5778, 0.2775]], "relaxed_in": "r²SCAN+rVV10", "starting_structure": "a measured one from the Crystallography Open Database"}, "ground_state": {"method": "r²SCAN+rVV10", "program": "dft", "energy_above_hull_meV_per_atom": 200, "magnetic_order": "none"}, "notes_on_the_results": {"notes": ["Electrons, whose edge lies at the zone-boundary point k = (0, 0, 0.5): 3.26 mₑ along a, 110 at 2° from the normal to the ab plane and 140 at 5° from the normal to the ac plane, with a harmonic mean of 9.30. Their density-of-states mass, with all bands and valleys, is 8.67 mₑ. At the edge's own wavevector, the next band lies 1.67 eV higher. Among the states within 0.1 eV of the edge, that vertical distance falls to about 1.49 eV."], "on_the_method": {"known_error": "We have no test on crystals of molecules or on bands as narrow as its electrons' and holes', whose masses depend strongly on the functional, and whose real carriers often hop as small polarons."}}, "run_times": {"this_property": ["r²SCAN+rVV10 single point with band energies, 4 runs (29 atoms, 36 k-points): from 13 s (bands at 100 k-points) to 23 s (bands at 320 k-points) on 16 vCPUs (AMD EPYC), summing to 75 s.", "BoltzTraP2, band interpolation and Boltzmann transport (29 atoms, 3 bands, 332 irreducible k-points): 2 s on 4 vCPUs (AMD EPYC).", "Together these used 20 vCPU-minutes."]}}